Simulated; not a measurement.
{"film": "amorphous InGaZnO₄ of low density (4.75 g/cm³)", "defect": "one added H", "method": "Plane-wave PAW DFT in VASP 6.6.1, with the potentials In_d, Ga_d_GW, Zn, O and H, at 450 eV, in a periodic amorphous cell of about 72 metal atoms, made self-consistent at the one k-point (¼, ¼, ¼). Each run begins with a rough one in PBEsol, which in a charged cell gives a BRMIX warning, as it starts from neutral atoms. Every run is a single point at a structure that r²SCAN relaxed in our DFT code, in a cell that a learned potential had quenched. A defect's structure is a minimum from a search about one site. It needn't be the lowest there, nor its charge the stable one. The cell has one defect for about 100 O, and a uniform background cancels any charge. Its O are matched to the perfect film's by the least movement, which also names any vacant site, and a distance from the defect is from the nearest of that site and its H. r²SCAN and LAK are meta-GGAs, and HSE06 is a screened hybrid. A hyperfine coupling, as ESR or ENDOR sees it, is between the cell's one unpaired electron and a nucleus, with the atoms at rest, scalar relativity and no spin–orbit coupling. It has an isotropic (Fermi contact) part and a dipolar one, and its principal values include both. The core's polarisation is included for O, and left out for the metals. The nuclear g-factors are 5.586 for ¹H, −0.758 for ¹⁷O, 1.231 for ¹¹⁵In, 1.344 for ⁶⁹Ga and 0.350 for ⁶⁷Zn, from PySCF's table. An atom's spin is that within its own sphere, so the atoms' spins add up to less than one, and H's small sphere holds only about 37% of a neutral H atom's. The spread is the share of the atoms over which the spin lies, by the participation ratio of their spins' sizes. The pattern's standard deviation is that in field of all the ESR lines together, resolved splittings included, from the couplings of all the cell's In, Ga and H, taken as those isotopes, over all directions, at a g of 2 and in a much greater field. It isn't one line's width, and where one nucleus gives most of it, ESR may see separate lines. In, Ga and Zn count as bonded to O within 2.65, 2.35 and 2.5 Å, and to H within 2.45, 2.2 and 2.25, and H to O within 1.3.", "film's_making": "The film is modelled by 8 cubic, periodic and stoichiometric cells of 168 atoms, with no surface and no hydrogen of their own. A learned potential cooled each from a melt, at 10 K/ps from 1,900 to 700 K, in a swollen box that it then released, which left it less dense, with wider voids. r²SCAN relaxed the cells to zero pressure, though a cube keeps a shear stress of about 1 GPa, and aged them: it put a vacancy (neutral, and +2) or a proton at each O, or a hydride beside each metal atom, relaxed, undid that and relaxed again, and kept any form that was over 0.04 eV lower with no O–O or metal–metal bond. A wider search can still find lower ones. A sputtered or ALD film isn't made so, and its structure may differ.", "known_errors": "Such a form is almost never the stable one, and many sites have none. Of about 2,100, 99% lay over the mean of the two neighbouring charges in HSE06, and a neutral H atom by 1.7 to 3.2 eV. In eight small radicals in r²SCAN, each element's largest principal values were on average within 3% of those of PySCF with all electrons. In another, whose spin lies in a p orbital of O, r²SCAN's isotropic part there was 50% too large, and HSE06's 4%. At a Zn with spin in its d shell, the core's term that is left out can exceed the isotropic coupling. In six defects' cells in r²SCAN, four k-points moved the largest isotropic coupling by at most 3%, though in three the gap closed, so a larger cell, which wasn't tried, might not hold the electron so. LAK's and HSE06's values are at r²SCAN's structure, and would differ at their own. No second code has repeated a film.", "lab_check": "Against the largest principal values at ten nuclei, of interstitial Zn in ZnSe, H in CaF₂, muonium in MgO and the radicals ZnH, GaO and InO, HSE06's median miss was 5%, with eight within 30%, which passes our bars of 15% and three quarters. r²SCAN's was 5%, and LAK's 6%. But the only Ga and In among them, in GaO and InO, were 46 and 68% too small in HSE06, 30 and 44% in r²SCAN, and 10 and 12% in LAK. We found no measured coupling of a vacancy, or in a film.", "series": "Hyperfine couplings: added H atoms in amorphous InGaZnO₄ of low density (4.75 g/cm³)", "cell": {"name": "cell 7, site 149", "atoms_with_no_defect": "In24 Ga24 Zn24 O96", "side_Å": 13.74, "film's_density_g/cm³": 4.75}, "charge": "0", "hydrogen_is": "H on metal", "about_this_form": ["This form is a minimum in r²SCAN, but not in HSE06. Relaxing it in HSE06 in our DFT code led to another structure, with a move of 0.7 Å and a formation energy about 0.1 eV lower. All values here, HSE06's included, are at r²SCAN's structure.", "A wider search in r²SCAN has since found a lower form at this site and charge."], "electrons": "one fewer than O²⁻, OH⁻, H⁻ and H₂ need, as with a neutral H atom or a hole on O", "spin's_spread": {"r²SCAN": 0.042, "LAK": 0.041, "HSE06": 0.033}, "atom_with_the_most_spin_in_its_sphere": {"r²SCAN": "O 113", "LAK": "O 113", "HSE06": "O 113"}, "nuclei,_which_are_any_H_and_the_atoms_with_the_most_spin_or_contact_density": [{"nucleus": "¹H of atom 168", "neighbours_(and_how_many_O_each_metal_has)": "Zn at 1.68 Å (3 O), Ga at 1.95 Å (4 O); nearest O at 2.62 and 2.69 Å", "spin_in_s,_p_and_d": {"r²SCAN": "0.132 0.000 0.000", "LAK": "0.128 0.000 0.000", "HSE06": "0.160 0.000 0.000"}, "isotropic_coupling_MHz": {"HSE06": 604}, "principal_values_MHz": {"HSE06": [602, 604, 607]}}, {"nucleus": "¹⁷O of atom 113", "neighbours_(and_how_many_O_each_metal_has)": "Zn at 1.85 Å (3 O), Zn at 1.91 Å (4 O), In at 2.17 Å (5 O)", "from_the_defect_Å": 2.7, "in_the_perfect_film": "Zn at 1.80 Å (3 O), Zn at 1.91 Å (4 O), In at 2.12 Å (5 O)", "moved_from_there_Å": 0.1, "spin_in_s,_p_and_d": {"r²SCAN": "0.005 0.221 0.000", "LAK": "0.006 0.229 0.000", "HSE06": "0.006 0.254 0.000"}, "isotropic_coupling_MHz": {"HSE06": -27}, "principal_values_MHz": {"HSE06": [21, 22, -123]}}, {"nucleus": "¹⁷O of atom 109", "neighbours_(and_how_many_O_each_metal_has)": "Zn at 1.85 Å (3 O), In at 2.08 Å (6 O), In at 2.12 Å (5 O)", "from_the_defect_Å": 2.79, "in_the_perfect_film": "Zn at 1.82 Å (3 O), In at 2.07 Å (6 O), In at 2.12 Å (5 O)", "moved_from_there_Å": 0.09, "spin_in_s,_p_and_d": {"r²SCAN": "0.003 0.103 0.000", "LAK": "0.003 0.107 0.000", "HSE06": "0.003 0.097 0.000"}, "isotropic_coupling_MHz": {"HSE06": -18.8}, "principal_values_MHz": {"HSE06": [-0.2, -0.7, -55.5]}}, {"nucleus": "⁶⁷Zn of atom 70", "neighbours": "O at 1.85, 1.85 and 2.09 Å; H at 1.68 Å; nearest metal Ga at 3.10 Å", "from_the_defect_Å": 1.68, "in_the_perfect_film": "O at 1.80, 1.82 and 2.14 Å; nearest metal Ga at 3.03 Å", "moved_from_there_Å": 0.55, "spin_in_s,_p_and_d": {"r²SCAN": "-0.016 0.007 0.101", "LAK": "-0.017 0.004 0.108", "HSE06": "-0.020 0.009 0.095"}, "isotropic_coupling_MHz": {"HSE06": -91}, "principal_values_MHz": {"HSE06": [-78, -81, -114]}}, {"nucleus": "⁶⁹Ga of atom 29", "neighbours": "O at 1.82, 1.84, 1.97 and 2.02 Å; H at 1.95 Å; nearest metal Zn at 2.89 Å", "from_the_defect_Å": 1.95, "in_the_perfect_film": "O at 1.81, 1.83, 1.94 and 1.97 Å; nearest metal Zn at 2.87 Å", "moved_from_there_Å": 0.15, "spin_in_s,_p_and_d": {"r²SCAN": "-0.006 -0.001 0.013", "LAK": "-0.006 -0.002 0.012", "HSE06": "-0.007 0.000 0.014"}, "isotropic_coupling_MHz": {"HSE06": -144}, "principal_values_MHz": {"HSE06": [-131, -147, -153]}}, {"nucleus": "¹¹⁵In of atom 12", "neighbours": "O at 2.12, 2.15, 2.17, 2.20 and 2.23 Å; nearest metal Zn at 3.17 Å", "from_the_defect_Å": 4.34, "in_the_perfect_film": "O at 2.12, 2.15, 2.17, 2.21 and 2.24 Å; nearest metal Zn at 3.10 Å", "moved_from_there_Å": 0.05, "spin_in_s,_p_and_d": {"r²SCAN": "-0.002 -0.001 0.000", "LAK": "-0.002 -0.001 0.000", "HSE06": "-0.002 0.000 0.000"}, "isotropic_coupling_MHz": {"HSE06": -47.6}, "principal_values_MHz": {"HSE06": [-46.4, -48.2, -48.3]}}, {"nucleus": "¹¹⁵In of atom 8", "neighbours": "O at 2.05, 2.07, 2.10, 2.17 and 2.35 Å; nearest metal Zn at 2.91 Å", "from_the_defect_Å": 4.66, "in_the_perfect_film": "O at 2.05, 2.08, 2.11, 2.12 and 2.42 Å; nearest metal Zn at 2.89 Å", "moved_from_there_Å": 0.04, "spin_in_s,_p_and_d": {"r²SCAN": "-0.002 -0.002 0.002", "LAK": "-0.002 -0.003 0.002", "HSE06": "-0.002 -0.002 0.003"}, "isotropic_coupling_MHz": {"HSE06": -64.6}, "principal_values_MHz": {"HSE06": [-60.6, -65.2, -67.9]}}], "ESR_pattern's_standard_deviation_mT": {"whole": {"r²SCAN": 14.5, "LAK": 14.4, "HSE06": 16.0}, "without_the_nucleus_that_adds_most": {"r²SCAN": 11.3, "LAK": 11.5, "HSE06": 11.8}}, "run_times": ["r²SCAN single point with spin, and hyperfine couplings, in VASP (169 atoms): 2,622 s on 16 vCPUs (AMD EPYC).", "LAK single point with spin, and hyperfine couplings, in VASP (169 atoms): 2,242 s on 16 vCPUs (Intel Xeon).", "HSE06 single point with spin, and hyperfine couplings, in VASP (169 atoms): 3,724 s on 32 vCPUs (AMD EPYC)."]}